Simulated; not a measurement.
{"formula": "Pd3AuB", "space_group": "C2/m", "property": "orbital make-up of the electronic states", "method": {"name": "r²SCAN, with Löwdin's projections of the states", "program": "our DFT code", "known_error": "In our tests on 61 crystals, our DFT code and VASP agreed within 0.05 eV on a centre and 1 point on a share nine times in ten, but another choice of orbitals often changes a share by 10 to 60% of itself, and typically moves a centre by 0.1 eV, or by 0.3 for an early metal's d and 0.7 for a metal's p."}, "notes": ["Our DFT code projects the states on free atoms' orbitals, made orthogonal by Löwdin's method, and our own script averages over energy, so counts and shares are approximate.", "A shell's centre is the mean energy of the middle 80% of its filled states, over all its element's atoms, and its marks are the means around their 10% and 90% points. Its count includes its share of the bonds, so a formally empty shell has one too.", "Energies are from the Fermi level, and states are counted down to −12 eV, or −17 for B 2p. A shell may have gaps between its marks, so its centre is a mean and needn't be a level. Weight in a distant band can pull a mark far out, and the centre too.", "Densities of states are of both spins, and are converged to about 5%, except beside narrow peaks and in dips. Those at the Fermi level are averaged over about 0.1 eV, so beside a steep edge they take in its tail.", "The rest of the states lies in shells that aren't named, such as most elements' outer s, or in no orbital, as between the atoms. Most metals' empty p shells aren't projected on, so their neighbours' counts and shares take in part of that weight.", "These states are calculated without spin–orbit coupling, which would split Au 5d."], "structure": {"cell": {"a": 9.714, "b": 5.654, "c": 5.466, "beta": 108.09}, "sites": [["Pd", "4i", 0.0478, 0, 0.2657], ["Pd", "8j", 0.2016, 0.2501, 0.7324], ["Au", "4i", 0.4495, 0, 0.7285], ["B", "4i", 0.168, 0, 0.9986]], "relaxed_in": "r²SCAN", "starting_structure": "a calculated one from the Open Quantum Materials Database"}, "values": {"filled_shells": {"Pd 4d": {"electrons_per_atom": 9.2, "centre_eV": -3.21, "lower_mark_eV": -5.6, "upper_mark_eV": -1.2}, "Au 5d": {"electrons_per_atom": 9.7, "centre_eV": -3.88, "lower_mark_eV": -5.5, "upper_mark_eV": -1.6}, "B 2p": {"electrons_per_atom": 2.2, "centre_eV": -4.8, "lower_mark_eV": -6.3, "upper_mark_eV": -1.5}}, "states_at_the_fermi_level_per_eV_per_atom": 0.32, "mean_states_per_eV_per_atom_in_ranges_from_the_fermi_level": {"−1.5 to 0 eV": 0.8, "−0.3 to 0 eV": 0.32, "0 to 0.3 eV": 0.31, "0 to 1.5 eV": 0.28}, "shares_at_the_fermi_level_percent": {"Pd 4d": 42, "B 2p": 18, "Au 5d": 8, "the rest": 32}, "states_at_the_fermi_level_per_eV_per_atom_of_its_element": {"Pd 4d": 0.22, "Au 5d": 0.13, "B 2p": 0.28}}, "ground_state": {"method": "r²SCAN", "program": "our DFT code", "energy_above_hull_meV_per_atom": 32, "magnetic_order": "none"}, "notes_on_the_results": {"notes": ["Within 1.5 eV of the Fermi level the density of states, per eV and atom and averaged over about 0.1 eV, is highest (1.57) at −1.40 eV. Within 1.5 eV of the Fermi level it is lowest (0.24) at +0.45 eV."]}, "run_times": {"this_property": ["Our DFT code, r²SCAN single point with density of states (10 atoms, 448 k-points, 2,548-point k-mesh for the density of states): 44 s on 16 vCPUs (AMD EPYC)."]}}